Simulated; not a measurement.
{"formula": "MgHg2CdTe4", "space_group": "I-42m", "property": "point defect", "of": {"defect": "N on Te's site"}, "method": {"name": "HSE06 supercell at one k-point, with the atoms held where r²SCAN+rVV10 left them after a search in PBEsol, and corrected for its size", "program": "VASP 6.6.1, with our DFT code for the band gap and the permittivities, and pydefect 0.10.1 for the correction", "known_error": "Only two deep acceptors' levels were checked, which were 0.06 and 0.13 eV deeper than measured."}, "notes": ["Charges from +1 to −1 were calculated, in a supercell of 48 atoms whose images lie 12.2 Å apart. There, at one mean-value k-point, away from Γ, VASP relaxed ten defect structures with PBEsol, and then, with r²SCAN+rVV10, the best at each charge that the defect held. A relaxation stops, often at its first step in the second functional, once it is predicted to gain under 4 meV more in the first or 8 meV in the second, and that gain is counted. One that runs out of steps may have up to 50 meV left. The size correction (after Kumagai and Oba) uses a static permittivity of 13.0 to 15.5 by axis.", "Only the nearest neighbours are listed, so longer bonds may be left out.", "The remaining notes are on the crystal's structure and ground state.", "The ground state's two gaps alone don't show whether spin–orbit coupling has inverted the bands.", "Without spin–orbit coupling, a narrow gap in r²SCAN+rVV10 of a compound of Sb, Te, Hg or Tl can be too wide as well as too narrow.", "With spin–orbit coupling a gap in r²SCAN+rVV10 is usually too narrow, unless the bands are inverted, so it needn't be nearer the real one than the gap without."], "values": {"host_band_gap_eV": 1.11, "stable_charges": [1, -1], "transition_levels": [{"charges": "+1/-1", "above_valence_band_eV": 0.23, "below_conduction_band_eV": 0.89}]}, "structure": {"cell": {"a": 6.513, "c": 12.954}, "sites": [["Mg", "2a", 0, 0, 0], ["Hg", "4d", 0, 0.5, 0.25], ["Cd", "2b", 0, 0, 0.5], ["Te", "8i", 0.2475, 0.2475, 0.1231]], "relaxed_in": "r²SCAN+rVV10", "starting_structure": "a calculated one from the Alexandria database"}, "ground_state": {"method": "r²SCAN+rVV10", "program": "our DFT code", "energy_above_hull_meV_per_atom": 11, "magnetic_order": "none"}, "notes_on_the_results": {"notes": ["VASP then ran HSE06 on three of the defect's structures and on the perfect cell, with the atoms held. Those are the states that were stable in r²SCAN or might become so, and the hybrid hasn't tested any other charge. The valence-band top is the perfect cell's highest level, moved by r²SCAN's step from its k-point to the true top, and the gap of 1.1 eV is HSE06's by our DFT code. These values leave out spin–orbit coupling, which narrows the ground state's gap by 0.24 eV.", "As the Fermi level rises through the gap, the defect's charge goes from +1 to −1. (+1/−1) lies 0.23 eV above the valence-band top and 0.89 eV below the conduction-band bottom. It takes more than one electron at once (negative U), and there the charge 0 lies 0.20 eV higher by a hydrogen-like estimate.", "Counting from the valence-band top, the study from r²SCAN+rVV10's energies, in the same gap, has (+1/−1) at 0.03 eV.", "At a charge of −1, it has 1 Mg at 2.02 Å, 1 Cd at 2.21 Å and 2 Hg at 2.22 Å, where Te had 1 Mg at 2.78 Å, 1 Cd at 2.82 Å and 2 Hg at 2.83 Å. At a charge of +1, it has 1 Mg at 2.05 Å, 1 Te at 2.13 Å, 1 Cd at 2.26 Å and 1 Hg at 2.29 Å, where Te had 1 Mg at 2.78 Å, 1 Cd at 2.82 Å and 2 Hg at 2.83 Å (of which 1 Hg is now 4.93 Å away), and lies 1.4 Å off the site, and one Te atom has moved 1.1 Å towards the defect's site."]}, "run_times": {"this_property": ["Our DFT code, r²SCAN single point, 2 runs (8 atoms): 9 s (32 k-points) and 15 s (147 k-points) on 4 vCPUs (AMD EPYC).", "Our DFT code, r²SCAN single point with band energies, 3 runs (8 atoms, 75 k-points): from 11 s (bands at 3 k-points) to 27 s (bands at 61 k-points) on 4 vCPUs (AMD EPYC), summing to 50 s.", "Our DFT code, HSE06 single point (8 atoms, 75 k-points): 44 s on 16 vCPUs (AMD EPYC).", "Our DFT code, r²SCAN DFPT Γ-point phonons, permittivity and Born charges with their ground state (8 atoms, 147 k-points, further k-points of its own for the field's response): 89 s on 16 vCPUs (AMD EPYC).", "pydefect, finite-size charge corrections, 11 runs: 2 to 5 s each on 4 vCPUs, summing to 31 s.", "Its runs, timed or not, include those on the perfect crystal, and the semilocal search for the defect's structures."]}}